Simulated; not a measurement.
{"formula": "BaLaInSe4", "space_group": "P2_1/m", "property": "electric field gradients and quadrupole couplings", "method": {"name": "r²SCAN+rVV10", "program": "dft", "known_error": "In our tests on 74 crystals, 83 quadrupole couplings of various elements lay typically 10% from the measured ones, and within 25% four times in five, though small ones can be far off."}, "notes": ["The gradients are for atoms at rest. Vzz is the tensor's principal value of largest size. A coupling is the size of eQVzz/h, for the isotope's tabulated quadrupole moment Q (Stone, IAEA, INDC(NDS)-0833, 2021). A site's number counts its element's sites in the structure's order.", "Spin–orbit coupling is left out, which can move the gradients at and beside In. In our tests it moved some heavy elements' by next to nothing, and Bi's in Bi₂Se₃ by over half.", "The remaining notes are on the crystal's structure and ground state.", "The gap in r²SCAN+rVV10 is typically 20 to 30% too narrow, by our tests."], "caution": "Some of these results are doubtful; see the notes after them.", "values": {"sites": {"Ba": {"Vzz_1e21_V_per_m2": -6.33, "asymmetry": 0.15, "isotope": "137Ba", "quadrupole_coupling_size_MHz": 36.1, "highest_NQR_line_MHz": 18.1}, "La": {"Vzz_1e21_V_per_m2": -10.3, "asymmetry": 0.98, "isotope": "139La", "quadrupole_coupling_size_MHz": 51.2, "highest_NQR_line_MHz": 9.83}, "In": {"Vzz_1e21_V_per_m2": -3.91, "asymmetry": 0.78, "Vzz_axis": "along a", "isotope": "115In", "quadrupole_coupling_size_MHz": 73.0, "highest_NQR_line_MHz": 11.5}, "Se1": {"Vzz_1e21_V_per_m2": 17.9, "asymmetry": 0.17}, "Se2": {"Vzz_1e21_V_per_m2": 20.3, "asymmetry": 0.07}, "Se3": {"Vzz_1e21_V_per_m2": 15.3, "asymmetry": 0.19}}}, "structure": {"cell": {"a": 7.124, "b": 7.114, "c": 8.826, "beta": 107.48}, "sites": [["Ba", "2e", 0.2402, 0.25, 0.0565], ["La", "2e", 0.2284, 0.25, 0.5579], ["In", "2e", 0.7659, 0.25, 0.6812], ["Se", "2e", 0.5466, 0.25, 0.3958], ["Se", "2e", 0.5667, 0.25, 0.8752], ["Se", "4f", 0.0199, 0.5171, 0.7317]], "relaxed_in": "r²SCAN+rVV10", "starting_structure": "a calculated one from the Alexandria database"}, "ground_state": {"method": "r²SCAN+rVV10", "program": "dft", "energy_above_hull_meV_per_atom": 76, "magnetic_order": "none"}, "notes_on_the_results": {"notes": ["By Löwdin's projections, In's p orbital along the axis of Vzz holds 0.60 electrons, and the two across it 0.58 each on average. These counts move charge from anions to cations, so they compare only between sites with like neighbours, and to about 0.03 electron. In our tests an imbalance of under 0.2 electron followed the gradient poorly.", "Where the asymmetry is near 1, Vzz's sign and axis say little."]}, "run_times": {"this_property": ["r²SCAN+rVV10 single point with electric field gradients (14 atoms, 96 k-points): 15 s on 16 vCPUs (AMD EPYC).", "r²SCAN+rVV10 single point (14 atoms, 96 k-points): 21 s on 16 vCPUs (AMD EPYC).", "Together these used 9.6 vCPU-minutes."]}}